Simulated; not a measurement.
{"material": "amorphous Ge₂₈Se₅₅Te₁₇", "nominal_atomic_percent": {"Ge": 28.0, "Se": 55.0, "Te": 17.0}, "how_its_cells_were_made": "A learned potential (a NEP) cooled 6 melts of about 100 atoms (starting temperature 1200 K) at 0.7 K/ps, under 0.3 GPa, and another, PET-MAD, annealed them. VASP, in r²SCAN+rVV10 without spin, then relaxed each glass's atoms and volume at 0 K. The melts were cooled under a load, which was chosen to bring six trial glasses near their measured densities. So fast a quench leaves more disorder than a real glass has, and the composition may really crystallise or unmix.", "cell": "Number 3 of 6. One cell's values scatter about the glass's.", "atoms_in_the_cell": {"Ge": 28, "Se": 55, "Te": 17}, "structure": {"method": "A learned potential's quench, last relaxed in r²SCAN+rVV10 by our DFT code.", "cubic_cell_side_angstrom": 14.889, "positions_angstrom": {"Ge": [[2.07, 2.32, 5.28], [7.89, 9.76, 14.08], [4.5, 5.43, 7.89], [6.49, 8.65, 12.38], [14.52, 10.46, 5.53], [14.18, 10.36, 13.21], [10.32, 0.84, 10.07], [10.41, 1.22, 3.83], [9.71, 14.72, 0.52], [0.99, 4.41, 8.14], [0.67, 13.77, 13.17], [4.86, 2.09, 12.71], [2.6, 11.03, 5.37], [3.5, 8.24, 0.78], [8.64, 9.56, 6.16], [6.29, 8.56, 8.7], [5.54, 10.87, 5.89], [10.71, 0.34, 7.12], [2.87, 10.81, 12.91], [4.48, 5.6, 13.66], [6.74, 1.24, 9.71], [11.57, 10.07, 7.01], [7.48, 0.62, 5.77], [13.07, 5.05, 10.17], [13.48, 6.62, 13.7], [6.54, 1.15, 0.27], [10.85, 11.73, 13.71], [13.77, 7.35, 7.55]], "Se": [[14.69, 1.02, 1.53], [0.74, 1.05, 14.24], [11.42, 14.03, 13.9], [8.78, 2.5, 5.1], [9.9, 2.28, 8.24], [11.36, 2.64, 2.2], [7.59, 14.01, 14.62], [10.75, 10.9, 1.03], [4.82, 10.22, 11.62], [9.83, 14.04, 2.8], [12.15, 10.67, 12.02], [6.94, 2.04, 2.42], [14.36, 14.43, 11.24], [14.56, 3.25, 9.78], [4.72, 0.63, 10.84], [4.34, 7.35, 9.3], [4.15, 12.8, 5.71], [11.39, 1.93, 11.93], [4.09, 9.24, 4.94], [8.7, 11.55, 12.72], [13.96, 8.66, 14.87], [1.01, 6.78, 8.4], [0.9, 11.38, 3.75], [2.89, 13.16, 12.55], [2.94, 7.39, 13.54], [0.32, 3.83, 5.9], [7.52, 11.01, 4.64], [1.27, 10.46, 7.26], [14.5, 12.25, 14.64], [4.27, 0.8, 14.64], [6.49, 6.28, 12.6], [8.99, 13.78, 6.33], [7.02, 2.79, 13.44], [1.01, 9.99, 11.61], [3.88, 5.8, 5.62], [5.88, 0.91, 7.5], [7.33, 7.68, 6.78], [9.95, 2.21, 0.37], [5.83, 8.29, 1.45], [12.2, 0.86, 5.34], [14.06, 6.88, 11.38], [7.89, 8.71, 10.45], [9.56, 10.76, 8.02], [13.13, 9.34, 8.68], [5.75, 10.83, 8.25], [12.67, 11.86, 5.87], [6.42, 10.53, 0.91], [12.2, 5.67, 8.01], [3.42, 3.93, 12.35], [11.72, 14.13, 8.96], [6.73, 4.56, 7.82], [8.3, 14.66, 10.71], [2.46, 0.65, 6.91], [3.14, 3.72, 8.81], [0.32, 5.06, 14.36]], "Te": [[10.86, 4.31, 11.32], [7.1, 3.79, 10.18], [11.38, 5.44, 14.68], [9.96, 8.57, 0.28], [0.48, 12.91, 9.37], [4.43, 3.43, 4.94], [2.77, 3.34, 1.36], [5.76, 0.22, 3.78], [2.65, 10.64, 0.57], [0.48, 5.14, 1.98], [14.04, 7.91, 5.0], [12.33, 6.48, 2.17], [4.93, 4.94, 1.24], [1.32, 0.45, 3.54], [1.95, 7.41, 2.75], [10.75, 8.48, 5.12], [0.12, 14.45, 7.2]]}}, "density": {"method": "The volume that VASP's r²SCAN+rVV10 gave after the learned potential's quench.", "known_error": "It was about 4% under the measured density in 32 chalcogenide glasses and films.", "g_per_cm3": 4.3}, "thermal_conductivity": {"method": "Calculated by the harmonic theory of Allen and Feldman, in r²SCAN+rVV10 without spin, by our plane-wave PAW DFT code. That relaxed the cell's atoms again at its volume, to 0.003 eV/Å, and found its force constants by perturbation theory, at 300 eV and Γ. They were interpolated to 4×4×4 wavevectors, with the long-ranged forces of the Born charges. A mode's diffusivity sums its couplings to the others by the heat flux, and we gave that sum's delta function a Gaussian's standard deviation of 0.37 meV, which is four spacings of the lower half of the modes. The modes have Bose–Einstein statistics, and the structure is frozen at every temperature. Anharmonicity, the long free paths of sound waves, any electrons' heat and a film's interfaces are left out.", "known_error": "It usually reads low, and it failed its check on changes. For about 35 chalcogenide glasses and films at room temperature, it gave a median of about 0.75 of the measured value, and 0.6 to 1.15 for eight in ten. Most bulk selenides read about 0.7, as did Ge₂Sb₂Te₅, the best-measured film, while one laboratory's films and two Te-rich glasses mostly read high. It followed the changes among bulk Ge–Ga–Se glasses, but among like tellurides it did worse than assuming none. Other temperatures are unchecked, and many such glasses soften or crystallise below 600 K.", "at_300_k_w_per_m_k": 0.143, "along_x_y_and_z_at_300_k_w_per_m_k": [0.178, 0.118, 0.133], "by_temperature_w_per_m_k": {"100 K": 0.127, "150 K": 0.136, "200 K": 0.14, "250 K": 0.142, "300 K": 0.143, "400 K": 0.144, "500 K": 0.145, "600 K": 0.145}}, "dielectric_response": {"method": "Perturbation theory in r²SCAN+rVV10 by our DFT code, on one shifted k-point, with the ions' part from the harmonic modes at Γ. One soft mode can dominate that part in a cell.", "known_error": "These weren't checked against measurements, and defect levels in a quenched cell's gap can inflate them. In 99 chalcogenide cells the electronic constant was a median 6% above that of a method in VASP, and the static one 9%.", "electronic_dielectric_constant": 7.26, "static_dielectric_constant": 10.9, "mean_born_charges_e": {"Ge": 2.37, "Se": -1.21, "Te": 0.0}}, "run_times": ["r²SCAN+rVV10 relaxation, perturbation theory with a field and Allen–Feldman sums in our DFT code (100 atoms): 2,807 s on 16 vCPUs (AMD EPYC)."]}